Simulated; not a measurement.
{"formula": "SnO", "space_group": "Pca2_1", "property": "Seebeck coefficient against doping and temperature", "of": {"carriers": "electrons"}, "method": {"name": "Boltzmann equation at a constant relaxation time, on HSE06's bands with spin–orbit coupling, as our own script fitted them to its levels and r²SCAN's", "program": "The DFT code and BoltzTraP2 26.3.1", "known_error": "In our only tests with gaps over 1 eV in r²SCAN, on three oxides and TiCoSb, whose gaps reach 2.2 eV, it fell short of all 14 measured coefficients, typically by a third."}, "notes": ["BoltzTraP2 interpolated the bands from 405 k-points that symmetry leaves distinct, and misses further points near the edges by about 3 meV.", "Each mass is that of one parabolic band with as many electrons and the same conductivity or Seebeck coefficient.", "The values without an axis are for grains of all orientations side by side.", "While one sign of carrier conducts, the coefficient depends on how the relaxation time changes with energy, and not on its length. The second set of values has scattering in proportion to the density of states, which in doped crystals missed measurements by more, nearly always falling short, and sometimes had the wrong sign.", "Doping only moves the Fermi level in the static crystal's bands, which is crude at 10²¹ per cm³. Phonon drag and polarons are left out, and whether the crystal can be so doped or so heated isn't calculated.", "The remaining notes are on the crystal's structure and ground state.", "The gap in r²SCAN+rVV10 is typically 20 to 30% too narrow, by our tests."], "caution": "The crystal's structure or ground state is in some doubt; see the notes after the results.", "values": {"net_doping_per_cm3": [1e+18, 1e+19, 1e+20, 1e+21], "seebeck_coefficient_microvolt_per_K": {"300 K": [-488, -295, -138, -51], "600 K": [-611, -414, -230, -97], "900 K": [-684, -486, -294, -136]}, "seebeck_coefficient_with_scattering_by_density_of_states_microvolt_per_K": {"300 K": [-414, -222, -76, -12], "600 K": [-522, -326, -149, -32], "900 K": [-588, -391, -203, -58]}, "seebeck_coefficient_by_axis_microvolt_per_K": {"a": {"300 K": [-478, -285, -134, -55], "600 K": [-611, -414, -234, -102], "900 K": [-689, -492, -301, -141]}, "b": {"300 K": [-493, -300, -141, -59], "600 K": [-620, -423, -239, -108], "900 K": [-697, -499, -308, -148]}, "c": {"300 K": [-492, -299, -139, -41], "600 K": [-605, -408, -222, -82], "900 K": [-669, -472, -279, -118]}}, "conductivity_over_relaxation_time_1e18_per_ohm_m_s": {"300 K": [0.056, 0.55, 5.2, 47], "600 K": [0.052, 0.52, 5.1, 45], "900 K": [0.048, 0.48, 4.8, 42]}, "conductivity_over_relaxation_time_by_axis_1e18_per_ohm_m_s": {"a": {"300 K": [0.048, 0.47, 4.2, 41], "600 K": [0.043, 0.42, 4.1, 39], "900 K": [0.04, 0.4, 4.0, 37]}, "b": {"300 K": [0.049, 0.49, 4.8, 48], "600 K": [0.048, 0.48, 4.8, 47], "900 K": [0.047, 0.47, 4.7, 45]}, "c": {"300 K": [0.07, 0.7, 6.8, 53], "600 K": [0.065, 0.65, 6.4, 50], "900 K": [0.058, 0.58, 5.6, 45]}}, "fermi_level_above_the_conduction_band_bottom_eV": {"300 K": [-0.08, -0.02, 0.07, 0.27], "600 K": [-0.22, -0.1, 0.03, 0.25], "900 K": [-0.4, -0.22, -0.03, 0.23]}, "conductivity_mass_in_electron_masses": {"300 K": [0.51, 0.51, 0.54, 0.6], "600 K": [0.54, 0.54, 0.55, 0.62], "900 K": [0.58, 0.58, 0.59, 0.66]}, "seebeck_mass_in_electron_masses": {"300 K": [0.96, 0.98, 1.2, 1.7], "600 K": [1.2, 1.3, 1.3, 1.7], "900 K": [1.5, 1.5, 1.5, 1.8]}, "highest_power_factor_over_relaxation_time_1e10_W_per_m_K2_s": {"300 K": 12, "600 K": 43, "900 K": 78}, "doping_at_that_power_factor_per_cm3": {"300 K": 1e+21, "600 K": 1e+21, "900 K": 1e+21}, "seebeck_coefficient_at_that_power_factor_microvolt_per_K": {"300 K": -51, "600 K": -97, "900 K": -136}, "with_a_coefficient_of_at_least_100_microvolt_per_K": {"highest_power_factor_over_relaxation_time_1e10_W_per_m_K2_s": {"300 K": 11, "600 K": 42}, "doping_at_that_power_factor_per_cm3": {"300 K": 2e+20, "600 K": 9e+20}, "seebeck_coefficient_at_that_power_factor_microvolt_per_K": {"300 K": -101, "600 K": -100}}, "gap_of_these_bands_eV": 2.21}, "structure": {"cell": {"a": 5.343, "b": 5.617, "c": 5.07}, "sites": [["Sn", "4a", 0.0211, 0.2296, 0], ["O", "4a", 0.1267, 0.1008, 0.3729]], "relaxed_in": "r²SCAN+rVV10", "starting_structure": "a calculated one from the Alexandria database"}, "ground_state": {"method": "r²SCAN+rVV10", "program": "dft", "energy_above_hull_meV_per_atom": 59, "magnetic_order": "none"}, "notes_on_the_results": {"notes": ["The bands are r²SCAN's, corrected by a fit to HSE06's own levels at 49 k-points. Near the edges the fit misses a point that is left out of it by about 2 meV, on average.", "The bands have a gap of 2.21 eV, against a gap of 1.86 eV in r²SCAN with spin–orbit coupling.", "Within 0.3 eV of their bottom, the conduction bands have minima at a point near k = (0.42, 0.5, 0.35) (4 valleys, in one spin–orbit branch), at a point near k = (0.42, 0.5, 0.33) (4 valleys, in one spin–orbit branch, 0.07 eV higher), at a point near k = (0.5, 0.5, 0.32) (2 valleys, in one spin–orbit branch, 0.10 eV higher), at a point near k = (0.5, 0.5, 0.31) (2 valleys, in one spin–orbit branch, 0.16 eV higher) and further off at other points. Here k is in the reciprocal axes of the conventional cell. Valleys with a barrier of under 15 meV between them count as one. Where the coupling parts the spins, a valley that is named for a point may lie beside it.", "The highest power factor is sought among the dopings of 10¹⁷ to 10²¹ per cm³ that give the coefficient the carriers' own sign, and leave the Fermi level within 0.5 eV of the gap. At 300, 600 and 900 K it is still rising at one of those limits. At 300 and 600 K its coefficient is under 100 μV/K in size, so the carriers' own conduction of heat would leave a poor thermoelectric.", "The remaining notes are on the crystal's structure and ground state.", "Another structure of this formula, a measured one (COD 1100021) in space group P4/nmm, lies 20 meV per atom below the crystal."]}, "run_times": {"this_property": ["r²SCAN single point, 2 runs (8 atoms): 7 s (54 k-points) and 14 s (250 k-points) on 4 vCPUs (AMD EPYC).", "r²SCAN single point with band energies, 4 runs (8 atoms, 54 k-points): from 6 s (bands at 10 k-points) to 19 s (bands at 96 k-points) on 4 vCPUs (AMD EPYC), summing to 48 s.", "r²SCAN+SOC single point with band energies, 5 runs (8 atoms, 54 k-points): from 17 s (bands at 54 k-points) to 36 s (bands at 95 k-points) on 16 vCPUs, summing to 2.0 min.", "r²SCAN+SOC single point with band energies, 2 runs (8 atoms, 54 k-points): 25 s (bands at 10 k-points) and 26 s (bands at 12 k-points) on 4 vCPUs (Intel Xeon).", "Gaussian-process model of a hybrid's correction to the bands, 3 runs: 1 to 2 s each on 4 vCPUs (AMD EPYC), summing to 4 s.", "HSE06+SOC single point with band energies, 2 runs (8 atoms, 36 k-points, light settings): 42 s (bands at 21 k-points) and 1.8 min (bands at 16 k-points) on 16 vCPUs.", "BoltzTraP2, band interpolation and Boltzmann transport (8 atoms, 14 bands, 405 irreducible k-points): 5 s on 4 vCPUs (AMD EPYC).", "BoltzTraP2, band interpolation and search for valleys (8 atoms, 14 bands, 405 irreducible k-points): 3 s on 4 vCPUs (AMD EPYC).", "Together these used 80 vCPU-minutes."]}}